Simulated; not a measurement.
{"material": "amorphous Al₆₂Si₂₉Hf₉ oxide", "family": "amorphous high-κ oxides", "design": {"base": "Al", "second": "Hf", "second_percent": 9, "third": "Si", "third_percent": 29, "fourth": null, "fourth_percent": 0, "nitrogen": 0}, "nominal_atomic_percent": {"Al": 23.05, "Hf": 3.35, "O": 62.83, "Si": 10.78}, "method": "The learned potential PET-MAD-S 1.6 cooled 6 melts of about 101 atoms (starting temperature 3700 to 4100 K) at 81 to 89 K/ps, with its pressure corrected to DFT's, to 45% of their starting temperature, and then to 300 K in a few ps. r²SCAN+rVV10 then relaxed each glass's atoms and volume at 0 K. Springs kept the hot anions from pairing. So fast a quench leaves more disorder than a real glass has, and the composition may really crystallise or unmix. VASP then calculated the cells in r²SCAN+rVV10 at one k-point, without spin. A cell counts as relaxed if no force is over 0.15 eV/Å. A learned potential proposes how the ions follow a strain or a field, and directions in which it slides are pinned. That can leave one cell's modulus a fifth too high. The moduli are Voigt's averages, an upper bound. Neighbours are counted within 1.32 times the cation's usual distance to its three nearest anions, and their means are over the cations. The mean bond length averages each kind of bond's median. The formation energy is from the elements' crystals and molecules, whose runs had their own cutoff and k-meshes, with no correction. The electrons' responses are plain r²SCAN's. The spectrum is of independent electrons on a finer mesh, with the empty bands raised by HSE06's shift. Tauc's line is fitted where α is 30,000 to 200,000 per cm, and no gap is given where it ends well below the cells' lowest transitions. The index is at 633 nm, from ε∞ in a finite field, with that spectrum's dispersion.", "check_against_measurements": {"summary": "Against measurements on dense films and bulk glasses of oxides and oxynitrides, this method's mean error, and its root-mean-square error in a change, were: density 1% low and 5% (45 cases); Young's modulus 18% low and 21% (29 cases); index 1% high and 3% (34 cases); dielectric constant κ 3% low and 37% (76 cases); Tauc gap 13% low and 23% (31 cases, and 1 with no value). Over amorphous materials of all sorts, they were 1% high and 2% for 50 bond lengths, and 1% high and 13% for 53 coordination numbers. No formation energy or thermal conductivity was compared.", "properties": {"density": {"bar": "met", "least_change_taken_as_resolved": "12%"}, "Young's modulus": {"bar": "missed, with an error in a change of 21% (23% among films), against a bar of 11% and 64% for predicting no change", "least_change_taken_as_resolved": "26%"}, "refractive index": {"bar": "missed, with an error in a change of 4.1% among films, against a bar of 3.5% and 19% for predicting no change", "least_change_taken_as_resolved": "7%"}, "dielectric constant κ": {"bar": "missed, with an error in a change of 37% (45% among films), against a bar of 15% and 90% for predicting no change", "least_change_taken_as_resolved": "57%"}, "Tauc gap": {"bar": "missed, with an error in a change of 23%, against a bar of 9% and 39% for predicting no change", "least_change_taken_as_resolved": "26%"}, "mean bond length": {"bar": "missed, with an error in a change of 2.7% among films, against a bar of 2% and 22% for predicting no change", "least_change_taken_as_resolved": "4%"}, "mean coordination number": {"bar": "missed, with an error in a change of 13% (15% among films), against a bar of 10% and 69% for predicting no change", "least_change_taken_as_resolved": "17%"}}}, "density_g_per_cm3": {"mean": 3.521, "standard_error": 0.076, "cells": 6}, "youngs_modulus_gpa": {"mean": 118.843, "standard_error": 8.671, "cells": 6}, "refractive_index": {"mean": 1.647, "standard_error": 0.011, "cells": 4}, "static_dielectric_constant": {"mean": 7.258, "standard_error": 0.248, "cells": 4}, "tauc_gap_ev": {"mean": 6.036, "standard_error": 0.077, "cells": 4}, "mean_coordination": {"mean": 4.507, "standard_error": 0.058, "cells": 6}, "mean_bond_length_angstrom": {"mean": 1.801, "standard_error": 0.008, "cells": 6}, "formation_energy_ev_per_atom": {"mean": -3.158, "standard_error": 0.007, "cells": 6}, "reuss_lower_bound_on_youngs_modulus_gpa": 106.155, "neighbours": {"Al": {"O": {"number": 4.486, "median_distance_angstrom": 1.808}}, "Hf": {"O": {"number": 6.25, "median_distance_angstrom": 2.133}}, "O": {"Al": {"number": 1.653, "median_distance_angstrom": 1.808}, "Hf": {"number": 0.329, "median_distance_angstrom": 2.133}, "Si": {"number": 0.687, "median_distance_angstrom": 1.623}}, "Si": {"O": {"number": 4.015, "median_distance_angstrom": 1.623}}}, "spectrum": {"note": "Near and below the gap it includes the defect states that so fast a quench leaves.", "photon_energy_ev": [5.0, 5.5, 6.0, 6.5, 7.0, 7.5, 8.0, 8.5, 9.0], "epsilon_2": [0.0, 0.006, 0.029, 0.088, 0.277, 0.531, 0.888, 1.18, 1.407]}, "notes_on_the_results": {"remarks": ["HSE06's highest filled and lowest empty levels at Γ, which may be a defect's, lie 5.55, 5.17, 5.35, 5.39 eV apart in the cells. It puts the six levels on each side of the gap 1.20 eV further apart, on average, than r²SCAN does.", "Tauc's line is fitted to the cells' mean r²SCAN spectrum of independent electrons, raised by that much, where α is 30,000 to 200,000 cm⁻¹. α first reaches 10,000 cm⁻¹ at 6.30 eV and 100,000 cm⁻¹ at 7.50 eV.", "The cells' own indices are 1.665, 1.624, 1.632, 1.667, and those cells' mean density is 3.448 g/cm³."]}, "run_times": ["melt and quench on the learned potential PET-MAD-S 1.6 (with VASP's single points, to correct its pressure), 6 runs (97 to 102 atoms): 6,472 to 7,881 s each on 4 vCPUs (AMD EPYC).", "r²SCAN+rVV10 relaxation in VASP, 6 runs (97 to 102 atoms): 178 to 663 s each on 16 vCPUs (AMD EPYC, Intel Xeon).", "r²SCAN response to a field in VASP, 4 runs (100 to 102 atoms): 540 to 1,132 s each on 16 vCPUs (AMD EPYC, Intel Xeon).", "r²SCAN+rVV10 force constants in VASP, 4 runs (100 to 102 atoms): 411 to 706 s each on 16 vCPUs (AMD EPYC, Intel Xeon).", "r²SCAN+rVV10 elastic constants in VASP, 6 runs (97 to 102 atoms): 766 to 1,326 s each on 16 vCPUs (AMD EPYC, Intel Xeon).", "HSE06 levels in VASP, 4 runs (100 to 102 atoms): 146 to 168 s each on 16 vCPUs (AMD EPYC).", "r²SCAN optical spectrum in VASP, 4 runs (100 to 102 atoms): 428 to 563 s each on 16 vCPUs (AMD EPYC, Intel Xeon)."]}